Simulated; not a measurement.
{"formula": "MgGa2TeSe3", "space_group": "P1", "property": "surface energy and band edges", "of": {"face": "(0 1 -1)", "terminations": ["Se, with Mg at 0.61 Å beneath it as cut", "Se, with Ga at 0.49 Å beneath it as cut"]}, "method": {"name": "r²SCAN+rVV10 on a slab", "program": "dft"}, "notes": ["The cut breaks 2.7 Ga–Se (2.42 Å) and 2.7 Mg–Se (2.58 Å) bonds per nm², for the two new faces together.", "The slab's two sides differ, so its energy and stress are their means, and any pair of numbers is in the order of the terminations.", "The slab is bare and stoichiometric. A learned potential (PET-OMat) chose its cut.", "The values leave out spin–orbit coupling.", "The remaining notes are on the crystal's structure and ground state.", "The gap in r²SCAN+rVV10 is typically 20 to 30% too narrow, by our tests.", "With spin–orbit coupling a gap in r²SCAN+rVV10 is usually too narrow, so it needn't be nearer the real one than the gap without."], "caution": "Some of these results are doubtful; see the notes after them.", "values": {"mean_surface_energy_J_per_m2": null, "ionisation_energy_eV": null, "electron_affinity_eV": null}, "structure": {"cell": {"a": 5.793, "b": 5.902, "c": 6.788, "alpha": 114.2, "beta": 114.46, "gamma": 91.08}, "sites": [["Mg", "1a", 0, 0, 0], ["Ga", "1a", 0.2162, 0.741, 0.4792], ["Ga", "1a", 0.4719, 0.5121, 0.9875], ["Te", "1a", 0.5948, 0.1405, 0.7038], ["Se", "1a", 0.0963, 0.6036, 0.7213], ["Se", "1a", 0.3761, 0.402, 0.2564], ["Se", "1a", 0.8447, 0.8723, 0.2533]], "relaxed_in": "r²SCAN+rVV10", "starting_structure": "a calculated one from the Open Quantum Materials Database", "slab": {"atoms": 28, "thickness_A": 20.6, "surface_cell": {"a": 5.79, "b": 6.91, "gamma": 114.5}}}, "ground_state": {"method": "r²SCAN+rVV10", "program": "dft", "energy_above_hull_meV_per_atom": 23, "magnetic_order": "none"}, "notes_on_the_results": {"notes": ["As cut, the slab has an electric field inside, from a polar cut or from charge that passes between its sides, and it wasn't relaxed. Another termination of this face needn't have one. Such a field tilts a slab's levels, and makes its energy depend on its thickness. So its figures are unreliable, and none is given as a value."], "on_the_method": {"known_error": "None applies, since it gives no value."}}, "run_times": {"this_property": ["The learned potential PET-OMat, first guess at the structure, which DFT may not use (7 atoms): 9 s on 4 vCPUs (AMD EPYC).", "The learned potential PET-OMat, screening and relaxations of candidate slabs, 6 runs (at most 128 atoms): from 42 s (1 face) to 2.6 min (12 faces) on 16 vCPUs, summing to 8.6 min.", "r²SCAN+rVV10 single point, 40 runs: from 8 s (14 atoms, 40 k-points) to 6.3 min (56 atoms, 50 k-points, cell with vacuum) on 16 vCPUs, summing to 63 min.", "r²SCAN+rVV10 single point, 5 runs (7 atoms): from 15 s to 16 s (both of those: 60 k-points) on 4 vCPUs (Intel Xeon), summing to 76 s.", "r²SCAN+rVV10 relaxation in a fixed cell, 5 runs (cell with vacuum): from 37 s (42 atoms, 6 k-points, 8 steps) to 17 min (56 atoms, 28 k-points, 20 steps) on 16 vCPUs, summing to 28 min.", "r²SCAN+rVV10 single point with band energies (56 atoms, 15 k-points, bands at 22 k-points, cell with vacuum): 3.1 min on 16 vCPUs (Intel Xeon).", "r²SCAN+rVV10 single point with band energies, 2 runs (7 atoms, bands at 1 k-point): 11 s (45 k-points) and 18 s (4×4×4 k-mesh) on 4 vCPUs (Intel Xeon).", "HSE06 single point with band energies (7 atoms, 4×4×4 k-mesh, bands at 1 k-point): 34 s on 16 vCPUs (AMD EPYC).", "HSE06 single point, 2 runs (42 atoms, cell with vacuum): 93 s (6 k-points) and 12 min (8 k-points) on 16 vCPUs.", "Together these used 31 vCPU-hours.", "These runs were for 12 cuts of its faces together."]}}